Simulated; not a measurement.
{"formula": "ZnIn2S4", "space_group": "Fd-3m", "property": "self-trapping of a carrier as a small polaron", "of": {"carrier": "hole"}, "method": {"name": "r²SCAN supercell at one k-point, searched from several distortions in PBEsol, with the carrier's self-interaction avoided by taking its energy from an orbital of the distorted, neutral cell and its forces from a run with a twentieth of it, and corrected for the cell's size", "program": "VASP 6.6.1, with our DFT code for the permittivities, and pydefect 0.10.1 for the correction", "known_error": "In 34 cases in oxides and halides, of which only three were free holes, it agreed with measurement on whether a carrier traps itself."}, "notes": ["A starting distortion around a single atom was calculated for S, and for no other element.", "The remaining notes are on the crystal's structure and ground state.", "The gap in r²SCAN is typically 20 to 30% too narrow, by our tests."], "caution": "Some of these results are doubtful; see the notes after them.", "structure": {"origin_choice": 2, "cell": {"a": 10.641}, "sites": [["Zn", "8a", 0.125, 0.125, 0.125], ["In", "16d", 0.5, 0.5, 0.5], ["S", "32e", 0.254, 0.254, 0.254]], "relaxed_in": "r²SCAN", "starting_structure": "a calculated one from the Materials Project"}, "values": {"trapping_energy_eV": 0.0}, "ground_state": {"method": "r²SCAN", "program": "our DFT code", "energy_above_hull_meV_per_atom": 0, "magnetic_order": "none"}, "notes_on_the_results": {"notes": ["The supercell has 56 atoms, and its images lie 10.6 Å apart. In that cell, at one mean-value k-point, away from Γ, VASP relaxed three starting distortions with PBEsol, and then with r²SCAN the two lowest that stayed localised and the likeliest that didn't. In r²SCAN, at that k-point, the undistorted cell's highest filled orbital is 89% on S and 7% on In, counting only what lies within spheres about the atoms.", "No self-trapped hole was found. Held on a single S (one with 3 In and 1 Zn neighbours), it costs 0.01 eV more than a free hole at the valence-band top, and is on the verge of spreading out. So the trapping energy is given as 0, though that cost is within this method's error. A large polaron, wider than the cell, isn't ruled out."]}, "run_times": {"this_property": ["Our DFT code, r²SCAN single point (14 atoms, 3×3×3 k-mesh): 7 s on 4 vCPUs (Intel Xeon).", "Our DFT code, r²SCAN DFPT Γ-point phonons, permittivity and Born charges with their ground state (14 atoms, 4×4×4 k-mesh, further k-points of its own for the field's response): 37 s on 16 vCPUs (AMD EPYC).", "pydefect, finite-size charge corrections, 5 runs: 3 to 5 s each on 4 vCPUs (AMD EPYC), summing to 20 s."]}}